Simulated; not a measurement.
{"series": "The residual resistivity of amorphous Ir–B", "what_changes": "the share of B", "about": "These values are gathered from the members' own records, and the series may have further members that aren't given here. A pair of members is compared in the methods that have both. The methods disagree on it if two put it in opposite orders, each by more than any stated margin, and it's otherwise too close to tell if one is within that margin. Signs are counted likewise. A percentage is null where the mean size is within the margin. Agreement between methods doesn't show that they're right.", "quantities": [{"quantity": "the residual resistivity, in µΩ·cm", "methods_and_checks": ["The Kubo–Greenwood formula on plane-wave DFT in VASP, with our own extrapolation from an added scattering rate η to none, in three glasses of about 140 atoms that a learned potential quenched, with their atoms at rest after relaxations by a learned potential and then PBEsol. The cells' scatter leaves a value unsure by several per cent or more, in all the methods alike, so close members' order is unsure. We haven't tested the size of the glass's cell, or the speed of its quench. This method missed its lab check on glasses. r²SCAN (or PBEsol, for one with moments) was off by a factor of 1.5 on average, where our limit for passing is 1.35, against the measured resistivities of 14 amorphous alloys of transition metals with Si, Al or N. It was too low for 12 of them, and sevenfold too low for the richest in Si. It also put two of Ti with Si in the wrong order, among three pairs that differ only in composition. All were of two elements, only one had N, and none had Cu, Ru, Rh, Ir, B, C, O or two transition metals."], "members": [{"member": "20.0 at.% B", "r²SCAN": 107.0, "PBEsol": 105.0, "LDA": 104.0}, {"member": "35.0 at.% B", "r²SCAN": 139.0, "PBEsol": 136.0, "LDA": 134.0}], "agreement": {"margin": 10.0, "all methods": {"on_each_member's_sign": {"agree": 2, "disagree": 0}, "on_each_pair's_order": {"agree": 1, "disagree": 0}}, "PBEsol against r²SCAN": {"on_each_member's_sign": {"agree": 2, "disagree": 0}, "on_each_pair's_order": {"agree": 1, "disagree": 0}, "mean_difference": -2.5, "mean_absolute_difference_as_percent_of_the_mean_size": 2.0, "mean_absolute_difference_in_changes_between_members_as_percent_of_their_mean_size": 3.1}, "LDA against r²SCAN": {"on_each_member's_sign": {"agree": 2, "disagree": 0}, "on_each_pair's_order": {"agree": 1, "disagree": 0}, "mean_difference": -4.0, "mean_absolute_difference_as_percent_of_the_mean_size": 3.3, "mean_absolute_difference_in_changes_between_members_as_percent_of_their_mean_size": 6.2}}}]}